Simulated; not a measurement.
{"formula": "NaF2", "space_group": "Immm", "property": "relaxed structure and formation energy", "method": {"name": "r²SCAN", "program": "dft", "known_error": "On oxides and halides in our tests, it missed measured formation enthalpies by 0.07 eV per atom and volumes by 1% on average. Its competing phases and elements may have used any of our builds. Put on one zero, their energies agreed within 0.13 meV per atom in nine of ten, but about one magnetic run in fifty ended in another state."}, "notes": ["A learned potential took the relaxation's first steps, and DFT finished it. No distortion of lower symmetry was looked for, except any that an order of spins or orbitals brings, so the crystal may be unstable against one.", "The hull is built from a list of measured and predicted phases of these elements, in the same method. Most of those were relaxed by a learned potential and then loosely by DFT, which in a few left the potential's cell as it was.", "The formation energy is relative to bcc Na and F₂ molecules.", "Its gap is called direct or indirect in the zone of the magnetic cell, which is twice as large as the crystal's primitive cell and folds its bands.", "Where the moments lie on non-metals, the gap in r²SCAN can be far narrower than a hybrid functional's.", "r²SCAN can choose the wrong magnetic order, or give one to a crystal that really has none."], "structure": {"cell": {"a": 4.095, "b": 4.295, "c": 4.296}, "sites": [["Na", "2a", 0, 0, 0], ["F", "4h", 0, 0.2272, 0.5]], "relaxed_in": "r²SCAN", "before_relaxation": {"source": "a calculated one from the Alexandria database", "space_group": "C2/m", "cell": {"a": 5.828, "b": 4.332, "c": 4.101, "beta": 132.12}, "sites": [["Na", "2a", 0, 0, 0], ["F", "4i", 0.4978, 0, 0.748]]}}, "values": {"formation_energy_eV_per_atom": -1.978, "energy_above_hull_meV_per_atom": 6, "cohesive_energy_eV_per_atom": 2.92, "band_gap_eV": 2.24, "gap_is_direct": false, "least_direct_gap_eV": 2.32, "density_g_per_cm3": 2.68, "volume_Å3_per_atom": 12.59, "magnetic_order": "antiferromagnetic", "kind_of_order_is_decided_in_this_method": true, "net_moment_μB_per_formula_unit": 0.0, "dimensions_of_bonding": 3, "is_polar": false, "nearest_neighbours_Å": {"F–F": 1.95, "Na–F": 2.36}, "neighbours": {"Na": "8 F at 2.36 Å [distorted NaF₈ cube]", "F": "1 F at 1.95 Å and 4 Na at 2.36 Å"}, "shortest_distances_of_other_pairs_Å": {"Na–Na": 3.66}, "lowest_mixture_of_other_formulas": [{"formula": "NaF", "space_group": "Fm-3m", "share_of_atoms": 0.667, "formation_energy_eV_per_atom": -2.951, "structure_is_from": "the Materials Project"}, {"formula": "F2", "space_group": "C2/c", "share_of_atoms": 0.333, "formation_energy_eV_per_atom": -0.048, "structure_is_from": "the Materials Project"}], "energy_above_that_mixture_meV_per_atom": 6}, "notes_on_the_results": {"notes": ["The crystal's relaxation began in space group C2/m with 3 atoms in the primitive cell, and ended within 0.03 Å of the higher symmetry of space group Immm.", "Through its 8 F, Na shares edges with 12 Na.", "Another structure of this formula, one from Alexandria in space group I4/mmm, lies 1 meV per atom above the crystal, which counts as a tie, and has nearly the same volume."]}, "run_times": {"relaxation_and_ground_state": ["The learned potential PET-MAD, first guess at the structure, which DFT may not use (3 atoms): 13 s on 4 vCPUs (AMD EPYC).", "r²SCAN single point, 21 runs: from 5 s (3 atoms, 720 k-points, light settings) to 14 s (3 atoms, 9×9×9 k-mesh, spin-polarised, light settings) on 4 vCPUs (Intel Xeon), summing to 3.0 min.", "r²SCAN single point, 3 runs (spin-polarised, light settings): from 5 s (12 atoms, 180 k-points) to 7 s (6 atoms, 360 k-points) on 16 vCPUs (Intel Xeon), summing to 18 s.", "r²SCAN relaxation, 13 runs: from 6 s (6 atoms, 140 k-points, spin-polarised, 11 steps) to 23 s (6 atoms, 1,152 k-points, spin-polarised, 6 steps) on 16 vCPUs (Intel Xeon), summing to 2.6 min.", "r²SCAN relaxation, 3 runs (spin-polarised): from 7 s (6 atoms, 128 k-points, 2 steps) to 17 s (3 atoms, 256 k-points, 10 steps) on 4 vCPUs (Intel Xeon), summing to 36 s.", "r²SCAN single point (3 atoms, 9×9×9 k-mesh, spin-polarised, light settings): 41 s on 4 vCPUs (Intel Xeon).", "r²SCAN single point with band energies, 2 runs (6 atoms, 486 k-points, spin-polarised): 4 s (bands at 84 k-points) and 8 s (bands at 233 k-points) on 16 vCPUs (Intel Xeon).", "r²SCAN single point with band energies (6 atoms, 486 k-points, bands at 15 k-points, spin-polarised): 9 s on 4 vCPUs (Intel Xeon).", "Together these used 68 vCPU-minutes."]}}